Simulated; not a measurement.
{"formula": "CsLiHgF4", "space_group": "P2_1/m", "property": "band gap", "method": {"name": "HSE06, without phonons or spin–orbit coupling, but for the values that name the coupling", "program": "dft"}, "notes": ["The change that spin–orbit coupling makes to the gap is from HSE06 made self-consistent with it."], "values": {"band_gap_eV": 4.53, "gap_type": "direct", "valence_top_at": "Γ", "conduction_bottom_at": "Γ", "least_direct_gap_eV": 4.53, "band_gap_with_spin_orbit_eV": 4.39, "least_direct_gap_with_spin_orbit_eV": 4.39}, "structure": {"cell": {"a": 5.479, "b": 5.752, "c": 7.562, "beta": 98.24}, "sites": [["Cs", "2e", 0.2293, 0.25, 0.0844], ["Li", "2e", 0.345, 0.25, 0.6757], ["Hg", "2e", 0.8134, 0.25, 0.5412], ["F", "2e", 0.4107, 0.25, 0.4489], ["F", "2e", 0.6466, 0.25, 0.8136], ["F", "4f", 0.1224, 0.0099, 0.6913]], "relaxed_in": "r²SCAN", "starting_structure": "a calculated one from the Alexandria database"}, "ground_state": {"method": "r²SCAN", "program": "dft", "energy_above_hull_meV_per_atom": 60, "band_gap_eV": 3.21, "band_gap_with_spin_orbit_eV": 3.06, "magnetic_order": "none"}, "notes_on_the_results": {"on_the_method": {"known_error": "In our tests on ten ionic halides to which it gave 4 to 6 eV, HSE06 was 1.1 to 2.6 eV narrower than the measured band gap."}}, "run_times": {"this_property": ["HSE06 single point with band energies (14 atoms, 24 k-points, bands at 5 k-points): 25 s on 16 vCPUs (Intel Xeon).", "HSE06 single point (14 atoms, 18 k-points): 6 s on 16 vCPUs (AMD EPYC).", "HSE06+SOC single point (14 atoms, 18 k-points): 56 s on 16 vCPUs (Intel Xeon).", "Together these used 23 vCPU-minutes."]}}